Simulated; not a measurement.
{"series": "Ta in place of Si at the grain boundaries of NiSi2 (fluorite)", "what_changes": "the boundary", "about": "These values are gathered from the members' own records, and the series may have further members that aren't given here. A pair of members is compared in the methods that have both. The methods disagree on it if two put it in opposite orders, each by more than any stated margin, and it's otherwise too close to tell if one is within that margin. Signs are counted likewise. A percentage is null where the mean size is within the margin. Agreement between methods doesn't show that they're right.", "quantities": [{"quantity": "segregation energy, in eV: the guest's lowest form at the boundary less its lowest in the bulk, so negative where it's bound", "methods_and_checks": ["r²SCAN relaxations, from a learned potential's search, with the other methods as single points on those structures, scaled to their own lattices. They're at 0 K, with one guest in a small periodic cell. A guest is kept to its named sort of site, in the bulk too, though it may prefer another. In our tests on 6 cases in conducting compounds, twice the area moved the lowest segregation energy by 0.03 eV on average (3% of the mean size, and at most 0.05 eV), and the change in the work of separation by 0.02 eV on average (2% of the mean size, and at most 0.03 eV). Harder searches on other potentials found a form over 0.05 eV lower, in the bulk or at the boundary, in 1 of 20 random cases, and on the faces in 1 of 20. The wider cells were of NiAl, RuAl and TiN, the searches were in those, ZrN and TaN, and neither had a silicide or an antisite. Too few measurements could be compared to pass or fail our segregation energies in conducting compounds. Against the only one, a loosely measured free energy in NiAl, r²SCAN bound the guest too strongly, by 438% of the measured size."], "members": [{"member": "Σ11 (113)[1-10] symmetric tilt boundary", "r²SCAN": -1.58, "PBEsol": -1.53, "RPBE": -1.32}, {"member": "Σ5 (310)[001] symmetric tilt boundary", "r²SCAN": -1.14, "PBEsol": -1.16, "RPBE": -1.11}], "agreement": {"margin": 0.05, "all methods": {"on_each_member's_sign": {"agree": 2, "disagree": 0}, "on_each_pair's_order": {"agree": 1, "disagree": 0}}, "PBEsol against r²SCAN": {"on_each_member's_sign": {"agree": 2, "disagree": 0}, "on_each_pair's_order": {"agree": 1, "disagree": 0}, "mean_difference": 0.015, "mean_absolute_difference_as_percent_of_the_mean_size": 2.6, "mean_absolute_difference_in_changes_between_members_as_percent_of_their_mean_size": 15.9}, "RPBE against r²SCAN": {"on_each_member's_sign": {"agree": 2, "disagree": 0}, "on_each_pair's_order": {"agree": 1, "disagree": 0}, "mean_difference": 0.145, "mean_absolute_difference_as_percent_of_the_mean_size": 10.7, "mean_absolute_difference_in_changes_between_members_as_percent_of_their_mean_size": 52.3}}}, {"quantity": "change in the ideal work of separation, in eV for each guest, when the boundary is parted into two free faces, with the guest in its lowest form on or just under either face", "methods_and_checks": ["r²SCAN relaxations, from a learned potential's search, with the other methods as single points on those structures, scaled to their own lattices. They're at 0 K, with one guest in a small periodic cell. A guest is kept to its named sort of site, in the bulk too, though it may prefer another. In our tests on 6 cases in conducting compounds, twice the area moved the lowest segregation energy by 0.03 eV on average (3% of the mean size, and at most 0.05 eV), and the change in the work of separation by 0.02 eV on average (2% of the mean size, and at most 0.03 eV). Harder searches on other potentials found a form over 0.05 eV lower, in the bulk or at the boundary, in 1 of 20 random cases, and on the faces in 1 of 20. The wider cells were of NiAl, RuAl and TiN, the searches were in those, ZrN and TaN, and neither had a silicide or an antisite. Too few measurements could be compared to pass or fail our changes to cohesion in conducting compounds. r²SCAN had the right sign for 0 of 2 guests that mechanical tests find to strengthen NiAl's boundaries, or for 2 of 2 with the guest left where the cut finds it. No other compound was checked."], "members": [{"member": "Σ11 (113)[1-10] symmetric tilt boundary", "r²SCAN": 1.6, "PBEsol": 1.4, "RPBE": 1.22}, {"member": "Σ5 (310)[001] symmetric tilt boundary", "note": "A form that counts on the faces moves three or more of the host's atoms by over 0.6 Å in this narrow cell, so its energy may depend on the coverage. So its faces are metastable, and the value of a guest that disturbs them is unsure by up to about 0.9 eV. "}]}]}